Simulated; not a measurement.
{"formula": "Ta6MoOs", "space_group": "I4/mmm", "property": "electric field gradients and quadrupole couplings", "method": {"name": "r²SCAN", "program": "dft", "known_error": "In our tests on 74 crystals, 83 quadrupole couplings of various elements lay typically 10% from the measured ones, and within 25% four times in five, though small ones can be far off."}, "notes": ["Spin–orbit coupling is left out, which can move the gradients at and beside Ta and Os. In our tests it moved some heavy elements' by next to nothing, and Bi's in Bi₂Se₃ by over half."], "caution": "Some of these results are doubtful; see the notes after them.", "structure": {"cell": {"a": 4.544, "c": 13.235}, "sites": [["Ta", "4e", 0, 0, 0.2489], ["Ta", "8g", 0, 0.5, 0.1195], ["Mo", "2a", 0, 0, 0], ["Os", "2b", 0, 0, 0.5]], "relaxed_in": "r²SCAN", "starting_structure": "a calculated one from the Alexandria database"}, "values": {"sites": null}, "ground_state": {"method": "r²SCAN", "program": "dft", "energy_above_hull_meV_per_atom": 5, "magnetic_order": "none"}, "notes_on_the_results": {"notes": ["The gradients are for atoms at rest. Vzz is the tensor's principal value of largest size, in 10²¹ V/m², and η its asymmetry. C_Q is the size of eQVzz/h, for ¹⁸⁹Os, which has spin 3/2 and Q = +860 mb (Stone, IAEA, INDC(NDS)-0833, 2021). A site's number counts its element's sites in the structure's order. None is given as a value, since a gradient at Os didn't settle.", "The gradient at Os didn't settle, since its Vzz of about −0.15 changes by 0.06 on a coarser mesh of k-points.", "Vzz at other sites: Ta1 +11.5, Ta2 −3.49, Mo −6.97.", "At another element's site that isn't called unsure, a coarser mesh of k-points may change the gradient by up to a quarter, or by 0.04 × 10²¹ V/m² where it is small."]}, "run_times": {"this_property": ["r²SCAN single point with electric field gradients (8 atoms, 3,087 k-points, 800 eV cutoff): 36 s on 16 vCPUs (AMD EPYC).", "r²SCAN single point with electric field gradients (8 atoms, 1,600 k-points, 800 eV cutoff): 1.8 min on 4 vCPUs (Intel Xeon).", "Together these used 17 vCPU-minutes."]}}